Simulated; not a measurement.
{"material": "amorphous SiO₂/largely crystalline HfO₂ with an oxide layer of 75% Sc and 25% Nb", "family": "dipole layers between amorphous silica and largely crystalline hafnia", "design": {"dopant": "Sc", "codopant": "Nb", "share": 25}, "added_cations_1e14_per_cm2": {"Nb": 1.81, "Sc": 5.44}, "method": "Learned potentials made this structure. NEP89 quenched the two films, and PET-MAD relaxed them, and then, with every mass set to 25 u, melted the middle of the stack at 5000 K, held it at 3200 K for 4.5 ps, cooled it to 1400 K in 9 ps and then to 100 K, and relaxed it. r²SCAN at 500 eV (PAW, Γ point, dipole correction) then relaxed it for up to 12 steps, towards 0.12 eV/Å. Atoms tagged 0 stayed where the potentials put them, and those tagged 2 moved as one body. The undoped stacks' and crystalline oxides' values were calculated beforehand in the DFT code, with the same PAW files. A threshold shift is the vacuum step of a blank, which is the same stack with a layer of HfO₂, less this stack's.", "check_against_measurements": "This method missed its check: for six elements, differences between mean shifts were 0.32 V off, where 0.25 was allowed and predicting no change gives 0.44. That supports a large change's direction, and not its size. The other quantities are unchecked. No measured shift was compared for Nb. Measured with Sc alone, in other stacks: −0.05 V for a whole film of its oxide, with fixed charge taken out (Adachi et al., ECS Transactions 11(4), 157, 2007).", "limits": "There is no silicon channel, gate metal or fixed charge, and the layer was put at the interface by hand. The potentials have no explicit long-range electrostatics. PET-MAD's energies favour large dipoles more than r²SCAN's do, so it probably exaggerates differences between layers. The slab's free faces can set its gap. The melt's height is fixed by an assumed volume for each oxide, which the added thickness mostly repeats.", "note": "This is one small glass. Its step scatters from glass to glass by 0.6 to 1.2 V, depending on the layer, so only the mean of many is a prediction. A state's shares are as the DFT code divides it among the atoms, and another division would give other shares.", "zero_of_the_shifts": "The blank only adds HfO₂ to HfO₂, which should shift nothing, yet its vacuum step lies 0.26 ± 0.05 V from that of the stack with no layer, for an unknown cause. So the zero of these shifts is unsure by about that much, and those from the blank were mostly more negative than the measured ones. This layer's mean shift is negative from the blank and positive from the stack with no layer, so the calculation doesn't show which way it moves a threshold.", "threshold_shift_of_all_cells_V": {"mean": -0.209, "standard_error": 0.058, "cells": 128, "mean_from_the_stack_with_no_layer": 0.055}, "r2SCAN": {"vacuum_step_hafnia_less_silica_eV": -1.45, "slab_gap_eV": 3.148, "highest_filled_state_shares": {"O": 0.96, "Si": 0.0, "Hf": 0.04, "Nb": 0.0, "Sc": 0.0}, "lowest_empty_state_shares": {"O": 0.32, "Si": 0.0, "Hf": 0.04, "Nb": 0.57, "Sc": 0.06}, "threshold_shift_V": 0.099, "largest_force_left_eV_per_angstrom": 0.117, "dopants": {"Nb": {"effective_coordination_number": 4.27, "oxygen_bond_angstrom": 1.934, "share_of_its_oxygens_on_Si": 0.11, "share_of_its_oxygens_on_Hf": 0.56}, "Sc": {"effective_coordination_number": 4.78, "oxygen_bond_angstrom": 2.07, "share_of_its_oxygens_on_Si": 0.46, "share_of_its_oxygens_on_Hf": 0.54}}, "Si_O_Si_bridges": 41, "oxygens_on_one_Si": 14, "O_O_bonds": 0}, "structure_from_the_learned_potentials": {"cell_angstrom": [10.5, 10.5, 29.0], "elements": "O O O O Si O O Si O Si O Si O O O O O Si Si O O Si Si Si O Si O O O Si O O O Si Si O O O Si O Si O O Si O Si O O Si O O O O O Si O O O O O O Si O Si Si O O O Si O O Si O O Hf O O O O O Hf O Hf Hf O O O Hf Hf O Hf Hf O O Hf Hf O O O O O O O O O Hf O O Hf Hf O O O O O O O Hf O O O Hf Hf Hf O Hf Hf O O O Hf O O O Hf O O O Hf O Hf O Hf O Nb O Sc O O O O Sc O O O Sc Sc O O O O Sc Nb O O Sc", "tags": "1110101011001110101010100111111101010000011100000000000110011100111100011122121222121121222221111111221212212122121121211121112222122112211121221111111111111111111111", "positions_angstrom": [[2.587, 5.919, 11.587], [7.998, 8.212, 9.872], [9.383, 8.375, 13.006], [5.884, 2.443, 5.586], [10.104, 9.69, 16.028], [0.564, 1.267, 5.501], [9.926, 2.754, 11.876], [8.22, 1.629, 8.386], [8.906, 5.864, 9.068], [2.202, 4.754, 10.547], [4.979, 0.571, 7.351], [3.121, 4.092, 7.768], [4.021, 9.882, 11.362], [0.308, 9.755, 9.617], [3.867, 7.705, 12.932], [8.508, 2.124, 5.346], [9.386, 5.756, 11.611], [9.2, 8.319, 5.963], [1.178, 8.522, 9.073], [8.0, 7.351, 5.357], [5.601, 0.863, 9.978], [5.835, 0.018, 8.604], [4.711, 8.48, 11.727], [1.862, 1.843, 8.863], [3.276, 1.653, 5.717], [4.208, 7.968, 9.078], [8.308, 2.038, 9.938], [3.235, 4.774, 9.276], [1.254, 7.197, 13.432], [2.682, 6.53, 13.073], [0.747, 4.918, 9.863], [0.306, 7.42, 10.039], [7.012, 6.582, 7.634], [10.059, 5.939, 10.178], [3.934, 6.487, 6.256], [2.734, 8.471, 9.536], [9.583, 1.3, 7.583], [5.411, 6.386, 5.561], [4.66, 1.943, 6.536], [0.157, 7.94, 5.314], [6.974, 6.236, 6.033], [3.352, 5.663, 14.233], [3.139, 1.537, 9.871], [8.55, 1.909, 11.527], [1.915, 0.639, 7.771], [9.534, 1.0, 5.979], [1.792, 3.168, 7.9], [2.84, 7.321, 5.396], [8.152, 7.243, 8.594], [7.395, 0.229, 8.198], [2.162, 9.77, 5.51], [4.149, 7.168, 7.697], [7.429, 4.682, 5.714], [3.195, 5.057, 6.481], [1.643, 8.293, 5.893], [1.28, 1.072, 12.467], [4.786, 7.413, 10.503], [9.048, 9.944, 5.712], [7.467, 2.858, 7.628], [6.083, 8.632, 12.563], [6.45, 5.93, 13.244], [4.259, 0.947, 10.911], [4.41, 3.12, 7.625], [1.981, 0.748, 6.126], [0.918, 2.25, 11.449], [0.643, 1.886, 9.889], [5.375, 9.022, 8.744], [2.045, 3.433, 11.477], [7.337, 3.072, 6.02], [9.196, 7.953, 7.566], [1.437, 8.235, 7.49], [10.228, 7.364, 13.973], [2.82, 0.883, 18.857], [0.464, 8.517, 19.981], [2.243, 0.637, 23.258], [0.49, 7.035, 23.682], [8.353, 4.889, 17.23], [2.246, 9.883, 21.674], [3.169, 0.037, 14.533], [5.744, 9.891, 21.671], [9.242, 0.638, 23.256], [5.743, 7.364, 21.871], [9.427, 9.624, 19.47], [5.743, 0.64, 23.255], [0.334, 0.55, 19.317], [8.001, 4.032, 14.694], [5.743, 2.114, 21.865], [8.094, 1.879, 14.635], [7.494, 8.477, 22.154], [7.494, 4.595, 23.628], [5.742, 5.89, 23.259], [0.494, 3.223, 22.156], [3.994, 4.594, 23.631], [10.19, 3.218, 17.596], [9.412, 4.484, 19.09], [1.247, 6.79, 17.215], [0.024, 6.065, 18.54], [7.572, 3.937, 19.849], [0.435, 3.406, 19.992], [7.373, 2.279, 16.353], [0.493, 4.593, 23.628], [9.244, 7.359, 21.862], [5.612, 6.531, 18.997], [7.496, 7.037, 23.681], [7.561, 8.9, 19.894], [7.494, 3.227, 22.154], [2.243, 7.356, 21.868], [1.042, 5.264, 15.919], [3.992, 8.475, 22.158], [6.614, 4.164, 16.226], [7.493, 9.845, 23.629], [0.492, 9.842, 23.625], [6.925, 8.2, 14.914], [2.243, 2.106, 21.867], [2.667, 2.674, 14.629], [3.885, 8.791, 20.062], [3.991, 7.036, 23.686], [5.73, 4.7, 19.631], [9.244, 2.109, 21.867], [4.876, 9.14, 17.661], [4.23, 3.317, 19.986], [1.171, 2.284, 18.568], [3.992, 3.226, 22.156], [5.692, 9.546, 19.465], [2.166, 8.72, 17.645], [2.14, 9.658, 19.544], [2.242, 5.886, 23.26], [5.742, 4.642, 21.673], [3.992, 1.786, 23.682], [3.994, 9.844, 23.631], [4.521, 1.654, 14.277], [7.492, 1.788, 23.68], [9.24, 9.886, 21.671], [10.478, 8.107, 15.514], [4.402, 2.118, 18.278], [9.244, 4.636, 21.67], [0.493, 1.784, 23.686], [5.762, 0.91, 19.103], [9.777, 4.32, 15.807], [3.022, 6.016, 17.377], [9.243, 5.889, 23.254], [5.463, 3.816, 17.825], [0.494, 8.472, 22.153], [2.245, 4.635, 21.675], [3.388, 9.786, 16.277], [8.576, 0.305, 11.935], [3.082, 4.305, 15.732], [10.118, 2.546, 14.879], [2.658, 3.081, 17.476], [1.026, 0.02, 16.044], [6.478, 0.71, 14.139], [9.448, 9.096, 10.881], [5.673, 6.054, 15.928], [4.443, 1.764, 12.285], [5.044, 3.412, 15.146], [7.602, 9.555, 13.553], [8.164, 4.897, 12.858], [9.499, 5.947, 14.306], [9.071, 10.447, 14.992], [4.037, 8.205, 15.53], [7.622, 2.752, 12.572], [4.676, 7.112, 17.376], [5.591, 7.155, 14.284], [4.369, 0.934, 16.492], [9.457, 9.454, 17.494], [1.288, 1.33, 14.401]]}, "structure_after_r2SCAN": {"cell_angstrom": [10.5, 10.5, 29.0], "elements": "O O O O Si O O Si O Si O Si O O O O O Si Si O O Si Si Si O Si O O O Si O O O Si Si O O O Si O Si O O Si O Si O O Si O O O O O Si O O O O O O Si O Si Si O O O Si O O Si O O Hf O O O O O Hf O Hf Hf O O O Hf Hf O Hf Hf O O Hf Hf O O O O O O O O O Hf O O Hf Hf O O O O O O O Hf O O O Hf Hf Hf O Hf Hf O O O Hf O O O Hf O O O Hf O Hf O Hf O Nb O Sc O O O O Sc O O O Sc Sc O O O O Sc Nb O O Sc", "tags": "1110101011001110101010100111111101010000011100000000000110011100111100011122121222121121222221111111221212212122121121211121112222122112211121221111111111111111111111", "positions_angstrom": [[2.618, 5.943, 11.533], [8.004, 8.208, 9.872], [9.42, 8.377, 12.953], [5.884, 2.443, 5.586], [10.196, 9.705, 15.929], [0.564, 1.267, 5.501], [9.922, 2.752, 11.88], [8.22, 1.629, 8.386], [8.926, 5.869, 9.046], [2.216, 4.764, 10.525], [4.979, 0.571, 7.351], [3.121, 4.092, 7.768], [4.043, 9.917, 11.325], [0.323, 9.766, 9.61], [3.898, 7.759, 12.868], [8.508, 2.124, 5.346], [9.459, 5.773, 11.583], [9.2, 8.319, 5.963], [1.196, 8.537, 9.065], [8.0, 7.351, 5.357], [5.618, 0.883, 9.961], [5.835, 0.018, 8.604], [4.746, 8.523, 11.673], [1.862, 1.843, 8.863], [3.276, 1.653, 5.717], [4.213, 7.973, 9.065], [8.32, 2.056, 9.926], [3.258, 4.769, 9.268], [1.312, 7.226, 13.368], [2.739, 6.573, 13.002], [0.776, 4.928, 9.813], [0.335, 7.428, 10.011], [7.012, 6.582, 7.634], [10.093, 5.952, 10.137], [3.934, 6.487, 6.256], [2.75, 8.491, 9.532], [9.583, 1.3, 7.583], [5.411, 6.386, 5.561], [4.66, 1.943, 6.536], [0.157, 7.94, 5.314], [6.974, 6.236, 6.033], [3.481, 5.733, 14.142], [3.144, 1.564, 9.86], [8.55, 1.903, 11.508], [1.915, 0.639, 7.771], [9.534, 1.0, 5.979], [1.792, 3.168, 7.9], [2.84, 7.321, 5.396], [8.152, 7.243, 8.594], [7.395, 0.229, 8.198], [2.162, 9.77, 5.51], [4.149, 7.168, 7.697], [7.429, 4.682, 5.714], [3.195, 5.057, 6.481], [1.643, 8.293, 5.893], [1.313, 1.078, 12.415], [4.807, 7.42, 10.479], [9.048, 9.944, 5.712], [7.467, 2.858, 7.628], [6.125, 8.642, 12.496], [6.508, 5.912, 13.168], [4.275, 0.984, 10.883], [4.41, 3.12, 7.625], [1.981, 0.748, 6.126], [0.916, 2.27, 11.435], [0.64, 1.903, 9.88], [5.384, 9.024, 8.736], [2.026, 3.466, 11.478], [7.337, 3.072, 6.02], [9.196, 7.953, 7.566], [1.437, 8.235, 7.49], [10.283, 7.376, 13.901], [2.962, 1.0, 18.742], [0.587, 8.684, 19.872], [2.38, 0.842, 23.135], [0.627, 7.24, 23.559], [8.488, 4.94, 17.112], [2.383, 10.088, 21.551], [3.301, 0.078, 14.436], [5.881, 10.096, 21.547], [9.379, 0.843, 23.133], [5.88, 7.569, 21.748], [9.557, 9.788, 19.362], [5.88, 0.845, 23.132], [0.465, 0.705, 19.173], [8.139, 4.024, 14.61], [5.88, 2.319, 21.742], [8.196, 1.875, 14.595], [7.631, 8.682, 22.031], [7.631, 4.8, 23.504], [5.88, 6.095, 23.136], [0.632, 3.428, 22.033], [4.131, 4.799, 23.508], [10.355, 3.318, 17.513], [9.537, 4.609, 18.969], [1.38, 6.86, 17.084], [0.156, 6.18, 18.417], [7.707, 4.052, 19.763], [0.569, 3.582, 19.897], [7.477, 2.316, 16.292], [0.63, 4.798, 23.504], [9.381, 7.564, 21.738], [5.759, 6.637, 18.882], [7.633, 7.242, 23.558], [7.698, 9.047, 19.795], [7.631, 3.432, 22.03], [2.38, 7.561, 21.745], [1.169, 5.325, 15.804], [4.129, 8.68, 22.035], [6.746, 4.242, 16.109], [7.63, 10.05, 23.506], [0.629, 10.048, 23.502], [6.95, 8.194, 14.848], [2.38, 2.311, 21.743], [2.776, 2.721, 14.57], [4.024, 8.944, 19.939], [4.128, 7.241, 23.563], [5.865, 4.81, 19.509], [9.381, 2.314, 21.743], [5.032, 9.248, 17.522], [4.354, 3.448, 19.861], [1.338, 2.442, 18.512], [4.13, 3.431, 22.033], [5.832, 9.666, 19.338], [2.315, 8.785, 17.558], [2.273, 9.785, 19.425], [2.38, 6.091, 23.136], [5.88, 4.847, 21.549], [4.129, 1.991, 23.559], [4.131, 10.049, 23.508], [4.64, 1.71, 14.224], [7.629, 1.992, 23.556], [9.378, 10.092, 21.548], [10.552, 8.124, 15.428], [4.552, 2.216, 18.157], [9.381, 4.841, 21.547], [0.63, 1.989, 23.562], [5.909, 1.023, 18.985], [9.921, 4.344, 15.704], [3.146, 6.086, 17.277], [9.38, 6.094, 23.13], [5.65, 3.882, 17.73], [0.631, 8.677, 22.03], [2.382, 4.84, 21.552], [3.519, 9.843, 16.183], [8.593, 0.308, 11.909], [3.21, 4.362, 15.648], [10.242, 2.541, 14.838], [2.812, 3.2, 17.378], [1.129, 0.006, 15.918], [6.555, 0.718, 14.114], [9.467, 9.101, 10.861], [5.726, 6.08, 15.841], [4.482, 1.811, 12.238], [5.168, 3.478, 15.058], [7.631, 9.556, 13.521], [8.216, 4.879, 12.781], [9.572, 5.957, 14.236], [9.14, 10.445, 14.917], [4.11, 8.247, 15.434], [7.608, 2.743, 12.534], [4.789, 7.201, 17.284], [5.624, 7.145, 14.178], [4.473, 1.028, 16.387], [9.575, 9.508, 17.404], [1.412, 1.357, 14.345]]}, "run_times": ["melt and quench of 2 cells with the learned potential PET-MAD, 64 runs (166 atoms): 2,977 to 4,756 s each on 4 vCPUs (AMD EPYC, Intel Xeon).", "r²SCAN relaxation, 128 runs (166 atoms): 106 to 1,069 s each on 16 vCPUs (AMD EPYC, Intel Xeon).", "HSE06 single point, 4 runs (166 atoms): 467 to 502 s each on 16 vCPUs (AMD EPYC)."]}